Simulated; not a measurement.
{"formula": "Ag2CdSnS4", "space_group": "I-42m", "property": "electronic permittivity and Born charges", "method": {"name": "HSE06 perturbation theory, with the ions held, on the structure from r²SCAN+rVV10", "program": "dft", "known_error": "In our tests of HSE06 on 19 crystals without moments, the electronic permittivity was typically 2% from the measured one, and at worst 35% too low."}, "notes": ["The structure's stability wasn't tested in HSE06.", "The values leave out spin–orbit coupling.", "The remaining notes are on the crystal's structure and ground state.", "r²SCAN+rVV10 puts Cu's and Ag's filled d levels too high, so such a compound's gap is typically 0.6 to 1.1 eV too narrow, and can close."], "caution": "Some of these results are doubtful; see the notes after them.", "values": {"electronic_permittivity": null, "refractive_index": null, "principal_refractive_indices": null, "birefringence": null, "reflectance_below_the_gap": null, "electronic_polarisability_Å3_per_formula_unit": null, "electronic_permittivity_tensor": null, "born_charges_e": null}, "structure": {"cell": {"a": 5.704, "c": 11.89}, "sites": [["Ag", "4d", 0, 0.5, 0.25], ["Cd", "2a", 0, 0, 0], ["Sn", "2b", 0, 0, 0.5], ["S", "8i", 0.24, 0.24, 0.3784]], "relaxed_in": "r²SCAN+rVV10", "starting_structure": "a calculated one from the Alexandria database"}, "ground_state": {"method": "r²SCAN+rVV10", "program": "dft", "energy_above_hull_meV_per_atom": 14, "magnetic_order": "none"}, "notes_on_the_results": {"notes": ["The numbers that follow are only as calculated, and are too unsure to count as results. The response to a field didn't converge with the k-points of our usual mesh, and no finer one was run.", "Electronic permittivity ε∞, with the ions held: 5.77 in the plane of a and b and 6.05 along c, with a mean of 5.86. Well below the gap and above the vibrations, the mean gives a refractive index of 2.421, and the birefringence is 0.058, with the higher index for a field along c.", "Born charges in e, as means over directions: Ag +1.12, Cd +2.26 (principal values +1.67, +2.56 and +2.56), Sn +3.09, S −1.90 (principal values −2.63, −1.70 and −1.37).", "Where the gap without exact exchange is narrow or closed, as it is here, HSE06's electronic permittivity can be far off.", "The remaining notes are on the crystal's structure and ground state.", "Another structure of this formula, one from OQMD in space group Pc, lies 7 meV per atom below the crystal."]}, "run_times": {"this_property": ["HSE06 single point (8 atoms, 75 k-points): 27 s on 16 vCPUs (AMD EPYC).", "HSE06 DFPT permittivity and Born charges with their ground state (8 atoms, 75 k-points): 15 min on 16 vCPUs (Intel Xeon).", "Together these used 4.0 vCPU-hours."]}}